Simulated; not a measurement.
{"formula": "Mg5Pd2", "space_group": "P6_3/mmc", "property": "dilute substitutional solute", "of": {"solute": "Al"}, "method": {"name": "r²SCAN supercell, relaxed in a fixed cell and corrected for its strain", "program": "dft", "known_error": "In pure non-magnetic metals, plain r²SCAN missed 22 measured heats of solution by 0.13 eV on average and up to 0.5, 32 changes of volume by 0.6 Å³ and up to 3.8, with transition metals' the worst, and 18 bindings with a vacancy by 0.07 eV and up to 0.2, and all three heats at saturation were 0.3 to 0.7 eV too high; no compound was checked."}, "notes": ["One atom of Al took the place of one of Mg or Pd in a supercell of 84 atoms that repeats every 11.9 Å, and the atoms were relaxed in the fixed cell. Each of five unlike sites was calculated.", "An element's sites are numbered in the order in which the structure lists them."], "caution": "The crystal's structure or ground state is in some doubt; see the notes after the results.", "structure": {"cell": {"a": 8.667, "c": 8.125}, "sites": [["Mg", "2a", 0, 0, 0], ["Mg", "6h", 0.5403, 0.0806, 0.25], ["Mg", "12k", 0.1931, 0.3862, 0.0627], ["Pd", "2c", "1/3", "2/3", 0.25], ["Pd", "6h", 0.8772, 0.7544, 0.25]], "relaxed_in": "r²SCAN", "starting_structure": "a measured one from the Crystallography Open Database"}, "values": {"replaces": "Mg", "site": ["Mg", "2a", 0, 0, 0], "heat_of_solution_from_its_element_eV": -0.81, "chemical_potential_of_the_replaced_atom_for_that_heat_from_its_element_eV": -0.11, "heat_of_solution_at_saturation_eV": -0.02, "change_of_volume_Å3_per_solute_atom": -6.2}, "ground_state": {"method": "r²SCAN", "program": "dft", "energy_above_hull_meV_per_atom": 0, "magnetic_order": "none"}, "notes_on_the_results": {"notes": ["Its heat of solution on Mg1 is −0.81 eV, counted from fcc Al (space group Fm-3m), so dissolving it gives off heat. That is for the growth of the host that favours the solute most, with a chemical potential, counted from the element at 0 K, of −0.11 eV for Mg, in equilibrium with solid Mg₂Pd from the Materials Project. The heat would be −0.43 eV on Mg3, −0.15 eV on Mg2, −0.14 eV on Pd2 and 0.36 eV on Pd1, in the growth that favours each. So those differences needn't be site preferences. The Al prefers the site of Mg1 to that of Pd2 by 0.76 eV where the host is grown poorest in Mg, and the site of Mg1 to that of Pd2 by 0.63 eV where it is poorest in Pd. At saturation the heat on Mg1 is −0.02 eV, with chemical potentials, counted from the elements at 0 K, of −0.75 eV for Al and −0.07 eV for Mg, in equilibrium with solid Mg₂₆Pd₇ (structure by analogy) and solid Mg₃Pd₂Al (structure by analogy). That heat depends on how stable solid Mg₂₆Pd₇ and solid Mg₃Pd₂Al really are, for which only a predicted structure was used. With little or no cost even then, it may dissolve far beyond the dilute limit, or form a compound that isn't listed.", "With the Al on Mg1, relaxing moves the nearest atoms: 6 Pd by 0.08 Å inwards; 6 Mg by 0.04 Å inwards. The Al stays on the site, and as nearest neighbours has 6 Pd at 2.67 Å and 6 Mg at 2.90 Å. By the cell's stress and the host's bulk modulus, each atom of Al would shrink the crystal by 6.2 Å³, or 33% of a mean atom's volume. This state has no moments, and no run started with one on the solute.", "On Mg3 the Al would change the volume by −5.0 Å³, and has 4 Pd at 2.47 to 2.75 Å and 4 Mg at 2.81 to 2.99 Å. On Mg2 it would change the volume by −5.0 Å³, and has 3 Pd at 2.59 to 2.98 Å and 10 Mg at 3.03 to 3.35 Å. On Pd2 it would change the volume by +6.7 Å³, and has 10 Mg at 2.74 to 3.03 Å and 2 Pd at 2.79 Å. On Pd1 it would change the volume by +8.4 Å³, and has 9 Mg at 2.69 to 3.10 Å.", "No site between the atoms was calculated. Each cell was relaxed again after the Al had been pushed 0.3 Å off its place, so that no symmetry could hold it. That gained no more than 0.02 eV. A lower form may still have been missed. Zero-point motion and the entropy of vibrations are left out.", "The remaining notes are on the crystal's structure and ground state.", "Learned potentials relaxed some other structures of this formula and put them higher, and DFT didn't calculate them, so one may still be lower."]}, "run_times": {"this_property": ["Choice of a supercell: 1 s on 16 vCPUs (Intel Xeon).", "r²SCAN single point, 13 runs: from 17 s (28 atoms, 324 k-points) to 6.5 min (84 atoms, 108 k-points) on 16 vCPUs, summing to 33 min.", "r²SCAN relaxation in a fixed cell, 15 runs (84 atoms, 3×3×3 k-mesh): from 40 s (3 steps) to 3.4 min (5 steps) on 16 vCPUs (AMD EPYC), summing to 26 min.", "Together these used 16 vCPU-hours.", "Its runs, timed or not, include those on the perfect crystal, but not any shared ones behind its elements' energies and its competing phases."]}}